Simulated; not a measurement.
{"formula": "Na2BaCaCl6", "space_group": "R3", "property": "electric field gradients and quadrupole couplings", "method": {"name": "r²SCAN+rVV10", "program": "dft", "known_error": "In our tests on 74 crystals, 83 quadrupole couplings of various elements lay typically 10% from the measured ones, and within 25% four times in five, though small ones can be far off."}, "notes": ["The gradients are for atoms at rest. Vzz is the tensor's principal value of largest size. A coupling is the size of eQVzz/h, for the isotope's tabulated quadrupole moment Q (Stone, IAEA, INDC(NDS)-0833, 2021). A site's number counts its element's sites in the structure's order.", "The remaining notes are on the crystal's structure and ground state.", "The gap of a halide in r²SCAN+rVV10 is typically 25 to 35% too narrow, by our tests."], "caution": "Some of these results are doubtful; see the notes after them.", "values": {"sites": {"Na1": {"Vzz_1e21_V_per_m2": 0.176, "asymmetry": 0.0, "isotope": "23Na", "quadrupole_coupling_size_MHz": 0.442, "highest_NQR_line_MHz": 0.221}, "Na2": {"Vzz_1e21_V_per_m2": 0.08, "asymmetry": 0.0, "isotope": "23Na", "quadrupole_coupling_size_MHz": 0.202, "highest_NQR_line_MHz": 0.101}, "Ba": {"Vzz_1e21_V_per_m2": 6.07, "asymmetry": 0.0, "isotope": "137Ba", "quadrupole_coupling_size_MHz": 34.7, "highest_NQR_line_MHz": 17.3}, "Ca": {"Vzz_1e21_V_per_m2": 0.3, "asymmetry": 0.0, "isotope": "43Ca", "quadrupole_coupling_size_MHz": 0.292, "highest_NQR_line_MHz": 0.063}, "Cl1": {"Vzz_1e21_V_per_m2": 2.57, "asymmetry": 0.82, "Vzz_axis": "at 14° to its shortest bond (to Ca)", "isotope": "35Cl", "quadrupole_coupling_size_MHz": 5.07, "highest_NQR_line_MHz": 2.81}, "Cl2": {"Vzz_1e21_V_per_m2": 1.46, "asymmetry": 0.67, "Vzz_axis": "at 80° to its shortest bond (to Na)", "isotope": "35Cl", "quadrupole_coupling_size_MHz": 2.88, "highest_NQR_line_MHz": 1.55}}}, "structure": {"cell": {"a": 7.125, "c": 18.88}, "sites": [["Na", "3a", 0, 0, 0], ["Na", "3a", 0, 0, 0.49], ["Ba", "3a", 0, 0, 0.2067], ["Ca", "3a", 0, 0, 0.6916], ["Cl", "9b", 0.0182, 0.352, 0.757], ["Cl", "9b", 0.0228, 0.6145, 0.2602]], "relaxed_in": "r²SCAN+rVV10", "starting_structure": "a calculated one from the Alexandria database"}, "ground_state": {"method": "r²SCAN+rVV10", "program": "dft", "energy_above_hull_meV_per_atom": 57, "magnetic_order": "none"}, "notes_on_the_results": {"notes": ["By Löwdin's projections, Cl1's p orbital along the axis of Vzz holds 1.84 electrons, and the two across it 1.90 each on average; Cl2's p orbital along the axis of Vzz holds 1.84 electrons, and the two across it 1.89 each on average. These counts move charge from anions to cations, so they compare only between sites with like neighbours, and to about 0.03 electron. In our tests an imbalance of under 0.2 electron followed the gradient poorly.", "Where the asymmetry is near 1, Vzz's sign and axis say little."]}, "run_times": {"this_property": ["r²SCAN+rVV10 single point with electric field gradients (10 atoms, 162 k-points): 42 s on 4 vCPUs (Intel Xeon).", "r²SCAN+rVV10 single point (10 atoms, 162 k-points): 53 s on 4 vCPUs (Intel Xeon).", "Together these used 6.3 vCPU-minutes."]}}